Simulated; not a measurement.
{"formula": "Pb5ZrTi4O15", "space_group": "Cmm2", "property": "electric field gradients and quadrupole couplings", "method": {"name": "r²SCAN", "program": "dft", "known_error": "In our tests on 74 crystals, 83 quadrupole couplings of various elements lay typically 10% from the measured ones, and within 25% four times in five, though small ones can be far off."}, "notes": ["The gradients are for atoms at rest. Vzz is the tensor's principal value of largest size. A coupling is the size of eQVzz/h, for the isotope's tabulated quadrupole moment Q (Stone, IAEA, INDC(NDS)-0833, 2021). A site's number counts its element's sites in the structure's order.", "Spin–orbit coupling is left out, which can move the gradients at and beside Pb. In our tests it moved some heavy elements' by next to nothing, and Bi's in Bi₂Se₃ by over half.", "We haven't compared a gradient at Pb1, Pb2 and Pb3 with measurement, so the known error doesn't cover it.", "The remaining notes are on the crystal's structure and ground state.", "The gap in r²SCAN is typically 20 to 30% too narrow, by our tests."], "caution": "Some of these results are doubtful; see the notes after them.", "structure": {"cell": {"a": 5.527, "b": 27.648, "c": 4.378}, "sites": [["Pb", "2a", 0, 0, 0], ["Pb", "4e", 0, 0.2004, -0.0058], ["Pb", "4e", 0, 0.3974, 0.9962], ["Zr", "2b", 0, 0.5, 0.4432], ["Ti", "4e", 0, 0.1026, 0.4478], ["Ti", "4e", 0, 0.2991, 0.4461], ["O", "2b", 0, 0.5, 0.8927], ["O", "4c", 0.25, 0.25, 0.3508], ["O", "4e", 0, 0.103, 0.8462], ["O", "4e", 0, 0.2997, 0.8445], ["O", "8f", 0.2403, 0.0529, 0.3519], ["O", "8f", 0.2484, 0.3485, 0.3479]], "relaxed_in": "r²SCAN", "starting_structure": "a calculated one from the Materials Project"}, "values": {"sites": {"Pb1": {"Vzz_1e21_V_per_m2": 7.22, "asymmetry": 0.87}, "Pb2": {"Vzz_1e21_V_per_m2": -7.49, "asymmetry": 0.25}, "Pb3": {"Vzz_1e21_V_per_m2": -9.26, "asymmetry": 0.06}, "Zr": {"Vzz_1e21_V_per_m2": 3.24, "asymmetry": 0.63, "isotope": "91Zr", "quadrupole_coupling_size_MHz": 13.8, "highest_NQR_line_MHz": 3.88}, "Ti1": {"Vzz_1e21_V_per_m2": 2.37, "asymmetry": 0.09, "Vzz_axis": "towards a neighbouring O", "isotope": "49Ti", "quadrupole_coupling_size_MHz": 14.2, "highest_NQR_line_MHz": 3.03}, "Ti2": {"Vzz_1e21_V_per_m2": 2.14, "asymmetry": 0.23, "Vzz_axis": "along c (towards a neighbouring O)", "isotope": "49Ti", "quadrupole_coupling_size_MHz": 12.8, "highest_NQR_line_MHz": 2.72}, "O1": {"Vzz_1e21_V_per_m2": -1.66, "asymmetry": 0.49, "isotope": "17O", "quadrupole_coupling_size_MHz": 1.03, "highest_NQR_line_MHz": 0.296}, "O2": {"Vzz_1e21_V_per_m2": 1.67, "asymmetry": 0.15, "isotope": "17O", "quadrupole_coupling_size_MHz": 1.03, "highest_NQR_line_MHz": 0.309}, "O3": {"Vzz_1e21_V_per_m2": -0.81, "asymmetry": 0.03, "isotope": "17O", "quadrupole_coupling_size_MHz": 0.5, "highest_NQR_line_MHz": 0.15}, "O4": {"Vzz_1e21_V_per_m2": -0.69, "asymmetry": 0.4, "isotope": "17O", "quadrupole_coupling_size_MHz": 0.428, "highest_NQR_line_MHz": 0.125}, "O5": {"Vzz_1e21_V_per_m2": -0.91, "asymmetry": 0.88, "isotope": "17O", "quadrupole_coupling_size_MHz": 0.564, "highest_NQR_line_MHz": 0.152}, "O6": {"Vzz_1e21_V_per_m2": 1.5, "asymmetry": 0.44, "isotope": "17O", "quadrupole_coupling_size_MHz": 0.928, "highest_NQR_line_MHz": 0.269}}}, "ground_state": {"method": "r²SCAN", "program": "dft", "energy_above_hull_meV_per_atom": 10, "magnetic_order": "none"}, "notes_on_the_results": {"notes": ["Where the asymmetry is near 1, Vzz's sign and axis say little."]}, "run_times": {"this_property": ["r²SCAN single point with electric field gradients (25 atoms, 120 k-points): 16 s on 16 vCPUs (AMD EPYC)."]}}